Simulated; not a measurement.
{"formula": "C16H13NO4S", "space_group": "P-1", "property": "spin–orbit splittings at the band edges", "method": {"name": "r²SCAN with spin–orbit coupling", "program": "dft", "known_error": "In our tests on 11 semiconductors with no atom heavier than tellurium, r²SCAN's split-off energies were typically 5% under the measured ones (in Carrier and Wei, arXiv:cond-mat/0403409), while its gaps are usually too narrow, and its spin splittings have had only one test against measurement (Sakano et al., arXiv:1205.3005)."}, "notes": ["The bands, and so the gap, were made self-consistent with spin–orbit coupling, with no atom moved.", "The crystal has an inversion, which with time reversal keeps every level twofold, so no band's spins are split.", "Coordinates of k are in the reciprocal axes of the conventional cell.", "The remaining notes are on the crystal's structure and ground state.", "In a crystal of molecules, the gap in r²SCAN+rVV10 was typically 35 to 45% narrower than by G₀W₀ in our tests."], "values": {"r²SCAN_gap_without_the_coupling_eV": 2.77, "r²SCAN_gap_with_the_coupling_eV": 2.77, "valence_top_at": "zone-boundary point k = (0.5, 0, 0)", "conduction_bottom_at": "zone-boundary point k = (0, 0.5, 0.5)", "valence_spin_splitting_meV": 0, "valence_spin_splitting_coefficient_α_eV_Å": 0, "conduction_spin_splitting_meV": 0, "conduction_spin_splitting_coefficient_α_eV_Å": 0}, "structure": {"cell": {"a": 7.878, "b": 8.075, "c": 11.29, "alpha": 81.64, "beta": 86.56, "gamma": 70.79}, "sites": [["C", "2i", 0.0279, 0.0933, 0.2774], ["C", "2i", 0.0237, 0.7769, 0.541], ["C", "2i", 0.0864, 0.3543, 0.6423], ["C", "2i", 0.0885, 0.8401, 0.6305], ["C", "2i", 0.0947, 0.6487, 0.3579], ["C", "2i", 0.1543, 0.2231, 0.4598], ["C", "2i", 0.1844, 0.601, 0.9986], ["C", "2i", 0.2074, 0.0897, 0.2763], ["C", "2i", 0.2086, 0.295, 0.5548], ["C", "2i", 0.2232, 0.4198, 0.0273], ["C", "2i", 0.2682, 0.1542, 0.3658], ["C", "2i", 0.2785, 0.6642, 0.9044], ["C", "2i", 0.3529, 0.3045, 0.9621], ["C", "2i", 0.3938, 0.3061, 0.5544], ["C", "2i", 0.4098, 0.5508, 0.8389], ["C", "2i", 0.4463, 0.3697, 0.8687], ["H", "2i", 0.0663, -0.0084, 0.1174], ["H", "2i", 0.0859, 0.691, 0.0507], ["H", "2i", 0.1203, 0.4088, 0.7163], ["H", "2i", 0.1543, 0.3693, 0.1025], ["H", "2i", 0.2261, 0.8398, 0.6254], ["H", "2i", 0.2975, 0.0382, 0.2041], ["H", "2i", 0.383, 0.1631, 0.9854], ["H", "2i", 0.4061, 0.1531, 0.3618], ["H", "2i", 0.4113, 0.3725, 0.6277], ["H", "2i", 0.4212, 0.379, 0.47], ["H", "2i", 0.4867, 0.6018, 0.7691], ["H", "2i", 0.4949, 0.1743, 0.5629], ["H", "2i", 0.4482, 0.719, 0.18], ["O", "2i", 0.1428, 0.7148, 0.4531], ["O", "2i", 0.2121, 0.5972, 0.2843], ["O", "2i", 0.212, 0.9699, 0.9819], ["O", "2i", 0.3577, 0.9294, 0.7824], ["N", "2i", 0.0272, 0.9736, 0.8159], ["S", "2i", 0.2318, 0.8939, 0.8714]], "relaxed_in": "r²SCAN+rVV10", "starting_structure": "a measured one from the Crystallography Open Database"}, "ground_state": {"method": "r²SCAN+rVV10", "program": "dft", "energy_above_hull_meV_per_atom": 225, "magnetic_order": "none"}, "notes_on_the_results": {"notes": ["Without the coupling, neither edge is a threefold level that lies clear of the other bands, so no split-off energy is given.", "The remaining notes are on the crystal's structure and ground state.", "Its volume ends 6% smaller than in the measured structure from which it began. The calculation leaves out thermal and zero-point expansion."]}, "run_times": {"this_property": ["r²SCAN single point, 2 runs (70 atoms): 14 s (18 k-points) and 42 s (64 k-points) on 16 vCPUs (Intel Xeon).", "r²SCAN single point with band energies, 3 runs (70 atoms, 18 k-points): from 18 s (bands at 15 k-points) to 55 s (bands at 94 k-points) on 16 vCPUs (Intel Xeon), summing to 1.9 min.", "r²SCAN+SOC single point with band energies (70 atoms, 18 k-points, with a search for the band edges over many further k-points): 25 s on 16 vCPUs (Intel Xeon).", "Together these used 52 vCPU-minutes."]}}